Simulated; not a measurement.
{"formula": "Zr3Al4C6", "space_group": "R-3m", "property": "Seebeck coefficient against doping and temperature", "of": {"carriers": "electrons"}, "method": {"name": "Boltzmann equation at a constant relaxation time, on r²SCAN's bands with spin–orbit coupling", "program": "The DFT code and BoltzTraP2 26.3.1", "known_error": "In our tests on six undoped semimetals at 300 K, it had the wrong sign in four, and missed the measured coefficients by 9 to 177 μV/K. In later tests with the DFT code on ScAs and WSi₂, whose bands overlap by over 1 eV, it had the right signs, and missed their small coefficients by up to 7 μV/K. Our only test on a doped crystal whose bands overlap by over 0.1 eV in r²SCAN was Cu₃SbSe₄, which is really a semiconductor, and there it missed measured coefficients by up to 340 μV/K. Our checks add no k-points between the lines that a note describes, so a value can occasionally be off by several times what they show, above all where many bands cross near an edge, as in a supercell."}, "notes": ["Each mass is that of one parabolic band with as many electrons and the same conductivity or Seebeck coefficient. Those are of the electrons alone, and count the undoped crystal's own among them.", "The values without an axis are for grains of all orientations side by side.", "While one sign of carrier conducts, the coefficient depends on how the relaxation time changes with energy, and not on its length. The second set of values has scattering in proportion to the density of states, which in doped crystals missed measurements by more, nearly always falling short, and sometimes had the wrong sign. Among undoped semimetals it had the measured sign in CoSi, NbP, NbAs, TaAs and ScAs, but on r²SCAN's bands not in Fe₂VAl.", "Doping only moves the Fermi level in the static crystal's bands, which is crude at 10²¹ per cm³. Phonon drag and polarons are left out, and whether the crystal can be so doped or so heated isn't calculated.", "The remaining notes are on the crystal's structure and ground state.", "A measured crystal that otherwise matches it is reported with a distortion to a lower symmetry, which the calculated one lacks."], "caution": "Some of these results are doubtful; see the notes after them.", "values": {"net_doping_per_cm3": [1e+18, 1e+19, 1e+20, 1e+21], "seebeck_coefficient_microvolt_per_K": {"300 K": [2, 2, 2, -2], "600 K": [4, 4, 3, -1], "900 K": [4, 4, 4, 0]}, "seebeck_coefficient_with_scattering_by_density_of_states_microvolt_per_K": {"300 K": [-11, -11, -13, -20], "600 K": [-23, -23, -24, -32], "900 K": [-34, -34, -35, -40]}, "seebeck_coefficient_by_axis_microvolt_per_K": {"a": {"300 K": [2, 2, 2, -1], "600 K": [4, 4, 3, 0], "900 K": [4, 4, 3, 0]}, "c": {"300 K": [4, 4, 2, -22], "600 K": [1, 0, -2, -14], "900 K": [9, 9, 7, 2]}}, "conductivity_over_relaxation_time_1e18_per_ohm_m_s": {"300 K": [130, 130, 130, 130], "600 K": [140, 140, 140, 140], "900 K": [140, 140, 140, 140]}, "conductivity_over_relaxation_time_by_axis_1e18_per_ohm_m_s": {"a": {"300 K": [190, 190, 190, 190], "600 K": [200, 200, 200, 190], "900 K": [200, 200, 200, 200]}, "c": {"300 K": [15, 15, 15, 17], "600 K": [16, 16, 16, 18], "900 K": [18, 18, 17, 18]}}, "undoped_seebeck_coefficient_microvolt_per_K": {"300 K": 2, "600 K": 4, "900 K": 4}, "undoped_seebeck_coefficient_with_scattering_by_density_of_states_microvolt_per_K": {"300 K": -11, "600 K": -23, "900 K": -34}, "undoped_seebeck_coefficient_by_axis_microvolt_per_K": {"a": {"300 K": 2, "600 K": 4, "900 K": 4}, "c": {"300 K": 4, "600 K": 1, "900 K": 9}}, "undoped_conductivity_over_relaxation_time_1e18_per_ohm_m_s": {"300 K": 130, "600 K": 140, "900 K": 140}, "undoped_conductivity_over_relaxation_time_by_axis_1e18_per_ohm_m_s": {"a": {"300 K": 190, "600 K": 200, "900 K": 200}, "c": {"300 K": 15, "600 K": 16, "900 K": 18}}, "undoped_carriers_of_each_sign_per_cm3": {"300 K": 1.5e+21, "600 K": 1.5e+21, "900 K": 1.5e+21}, "fermi_level_above_the_conduction_band_bottom_eV": {"300 K": [0.6, 0.6, 0.61, 0.69], "600 K": [0.6, 0.6, 0.61, 0.69], "900 K": [0.61, 0.61, 0.62, 0.7]}, "conductivity_mass_in_electron_masses": {"300 K": [0.43, 0.43, 0.44, 0.49], "600 K": [0.44, 0.44, 0.45, 0.5], "900 K": [0.45, 0.45, 0.46, 0.51]}, "seebeck_mass_in_electron_masses": {"300 K": [0.4, 0.4, 0.4, 0.41], "600 K": [0.42, 0.42, 0.42, 0.42], "900 K": [0.44, 0.44, 0.44, 0.43]}, "highest_power_factor_over_relaxation_time_1e10_W_per_m_K2_s": {"300 K": 0.041, "600 K": null, "900 K": null}, "doping_at_that_power_factor_per_cm3": {"300 K": 1e+21, "600 K": null, "900 K": null}, "seebeck_coefficient_at_that_power_factor_microvolt_per_K": {"300 K": -2, "600 K": null, "900 K": null}, "overlap_of_these_bands_eV": 1.04}, "structure": {"cell": {"a": 3.34, "c": 49.188}, "sites": [["Zr", "3a", 0, 0, 0], ["Zr", "6c", 0, 0, 0.3885], ["Al", "6c", 0, 0, 0.148], ["Al", "6c", 0, 0, 0.2314], ["C", "6c", 0, 0, 0.0837], ["C", "6c", 0, 0, 0.192], ["C", "6c", 0, 0, 0.3055]], "relaxed_in": "r²SCAN", "starting_structure": "a measured one from the Crystallography Open Database"}, "ground_state": {"method": "r²SCAN", "program": "dft", "energy_above_hull_meV_per_atom": 33, "magnetic_order": "none"}, "notes_on_the_results": {"notes": ["The undoped crystal's own electrons and holes change the coefficient by 10 μV/K or more up to 10²¹ per cm³ at 300 K, up to 10²¹ at 600 K and up to 10²¹ at 900 K, and the second set's often at heavier doping and lower temperature too. Those values, of which some even have their sign reversed, hang on the overlap, and on giving electrons and holes the same relaxation time. r²SCAN can close a real gap. HSE06 gives these bands no gap.", "The bands have an overlap of 1.04 eV, against an overlap of 1.04 eV without spin–orbit coupling. A narrow gap or an overlap can change much with the method, and these results with it.", "The sums count the calculated bands' states within 1.2 eV of the band edges, with BoltzTraP2's limit on the Fermi function's argument (fd._FD_XMAX) set to 60. For the second set, our script finds the mean squared velocity at each energy in bins of 0.005 meV, on up to eight randomly shifted k-meshes.", "BoltzTraP2 interpolated the bands from 1,610 k-points that symmetry leaves distinct, and misses further points in and around the overlap by about 4 meV. The crystal's lattice planes lie up to 16.4 Å apart, so each k-point near a band edge was put on a line of 16 across the zone, at right angles to those planes. As a check, the sums were repeated with lines of half as many, and with a Fourier series that is smoother from one line to the next, and on a coarser mesh of the interpolated bands, each time with other random shifts. That changes the given tables of Seebeck coefficients and conductivities by 2% or less, with a coefficient's size taken as at least 86 μV/K and at most 500. Any that it changes by over 5%, or doesn't give, is null, as is an axis's coefficient wherever its conductivity is. So is any mass or power factor that rests on one, or itself changes by over 10%, or whose best doping isn't settled.", "If the real crystal has a gap, even HSE06 may leave it too narrow or closed, since the structure was relaxed without one, which can move the bonds that set it.", "The undoped values hang on the overlap, and the coefficient above all on the assumption that electrons and holes have the same relaxation time. At 300, 600 and 900 K the two sets disagree even in its sign, so the bands alone don't settle it.", "The highest power factor is sought among the dopings of 10¹⁷ to 10²¹ per cm³ that give the coefficient the carriers' own sign, and leave the Fermi level within 0.5 eV of the overlap. At 300 K it is still rising at one of those limits. At 300 K its coefficient is under 100 μV/K in size, so the carriers' own conduction of heat would leave a poor thermoelectric.", "The remaining notes are on the crystal's structure and ground state.", "The crystal's relaxation began in space group R3m with 13 atoms in the primitive cell, and ended within 0.03 Å of the higher symmetry of space group R-3m."]}, "run_times": {"this_property": ["r²SCAN+SOC single point with band energies, 8 runs (13 atoms, 361 k-points): from 19 s (bands at 32 k-points) to 1.8 min (bands at 237 k-points) on 16 vCPUs, summing to 8.6 min.", "BoltzTraP2, band interpolation and Boltzmann transport, 4 runs (13 atoms, 12 bands): from 62 s to 2.0 min (both of those: 1,610 irreducible k-points) on 4 vCPUs (AMD EPYC), summing to 5.3 min.", "Together these used 2.6 vCPU-hours."]}}